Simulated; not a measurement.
{"formula": "Cr2MnIr9", "space_group": "P-1", "property": "orbital make-up of the electronic states", "method": {"name": "r²SCAN, with Löwdin's projections of the states", "program": "our DFT code", "known_error": "In our tests on 61 crystals, our DFT code and VASP agreed within 0.05 eV on a centre and 1 point on a share nine times in ten, but another choice of orbitals often changes a share by 10 to 60% of itself, and typically moves a centre by 0.1 eV, or by 0.3 for an early metal's d and 0.7 for a metal's p."}, "notes": ["Our DFT code projects the states on free atoms' orbitals, made orthogonal by Löwdin's method, and our own script averages over energy, so counts and shares are approximate.", "A shell's centre is the mean energy of the middle 80% of its filled states, over all its element's atoms, and its marks are the means around their 10% and 90% points. Its count includes its share of the bonds, so a formally empty shell has one too.", "Energies are from the Fermi level, and states are counted down to −12 eV, or −17 for Cr 3d. A shell may have gaps between its marks, so its centre is a mean and needn't be a level. Weight in a distant band can pull a mark far out, and the centre too.", "Densities of states are of both spins, and are converged to about 5%, except beside narrow peaks and in dips. Those at the Fermi level are averaged over about 0.1 eV, so beside a steep edge they take in its tail.", "The rest of the states lies in shells that aren't named, such as most elements' outer s, or in no orbital, as between the atoms. Most metals' empty p shells aren't projected on, so their neighbours' counts and shares take in part of that weight.", "These states are calculated without spin–orbit coupling, which would split Ir 5d.", "The remaining notes are on the crystal's structure and ground state.", "r²SCAN puts the magnetic metals Cr, Fe and Co too low in energy beside many of their compounds, so one that has been made can seem unstable, most of all where that element is among its competing phases.", "r²SCAN can give a metal moments that are too large, or that the real one lacks, and can choose the wrong order."], "values": {"filled_shells": {"Cr 3d": {"electrons_per_atom": 5.0, "centre_eV": -2.35, "lower_mark_eV": -5.3, "upper_mark_eV": -0.6}, "Mn 3d": {"electrons_per_atom": 5.6, "centre_eV": -2.97, "lower_mark_eV": -5.4, "upper_mark_eV": -1.0}, "Ir 5d": {"electrons_per_atom": 7.9, "centre_eV": -3.76, "lower_mark_eV": -6.6, "upper_mark_eV": -0.9}}, "states_at_the_fermi_level_per_eV_per_atom": 0.77, "mean_states_per_eV_per_atom_in_ranges_from_the_fermi_level": {"−1.5 to 0 eV": 0.98, "−0.3 to 0 eV": 0.79, "0 to 0.3 eV": 0.79, "0 to 1.5 eV": 0.86}, "shares_at_the_fermi_level_percent": {"Ir 5d": 72, "Cr 3d": 16, "Mn 3d": 5, "the rest": 7}, "states_at_the_fermi_level_per_eV_per_atom_of_its_element": {"Cr 3d": 0.74, "Mn 3d": 0.5, "Ir 5d": 0.74}}, "structure": {"cell": {"a": 4.68, "b": 6.011, "c": 6.055, "alpha": 84.08, "beta": 82.76, "gamma": 82.56}, "sites": [["Cr", "2i", 0.2465, 0.913, 0.5823], ["Mn", "1a", 0, 0, 0], ["Ir", "1h", 0.5, 0.5, 0.5], ["Ir", "2i", 0.0052, 0.3291, 0.6656], ["Ir", "2i", 0.2461, 0.5865, 0.9149], ["Ir", "2i", 0.2524, 0.2432, 0.2563], ["Ir", "2i", 0.4964, 0.1639, 0.8345]], "relaxed_in": "r²SCAN", "starting_structure": "a calculated one from the Alexandria database"}, "ground_state": {"method": "r²SCAN", "program": "our DFT code", "energy_above_hull_meV_per_atom": 96, "magnetic_order": "antiferromagnetic"}, "notes_on_the_results": {"notes": ["Within 1.5 eV of the Fermi level the density of states, per eV and atom and averaged over about 0.1 eV, is highest (1.20) at −1.30 eV. Within 1.5 eV of the Fermi level it is lowest (0.65) at the upper end of that range."]}, "run_times": {"this_property": ["Our DFT code, r²SCAN single point with density of states (24 atoms, 150 k-points, 990-point k-mesh for the density of states, spin-polarised): 14 min on 16 vCPUs (Intel Xeon)."]}}